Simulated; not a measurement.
{"formula": "CsBiBrF3", "space_group": "C2/m", "property": "orbital make-up of the electronic states", "method": {"name": "r²SCAN, with Löwdin's projections of the states", "program": "our DFT code", "known_error": "In our tests on 61 crystals, our DFT code and VASP agreed within 0.05 eV on a centre and 1 point on a share nine times in ten, but another choice of orbitals often changes a share by 10 to 60% of itself, and typically moves a centre by 0.1 eV, or by 0.3 for an early metal's d and 0.7 for a metal's p."}, "notes": ["Our DFT code projects the states on free atoms' orbitals, made orthogonal by Löwdin's method, and our own script averages over energy, so counts and shares are approximate.", "A shell's centre is the mean energy of the middle 80% of its filled states, over all its element's atoms, and its marks are the means around their 10% and 90% points. Its count includes its share of the bonds, so a formally empty shell has one too.", "What a shell has below the lowest energy that is counted, as in the 2s bands of N, O and F, is left out, so its count can be short.", "Energies are from the valence-band top, and states are counted down to −12 eV, or −17 for Cs 5p and Bi 6s. A shell may have gaps between its marks, so its centre is a mean and needn't be a level. Weight in a distant band can pull a mark far out, and the centre too.", "The shares of the highest filled and the lowest empty state are means over any states that are degenerate with them. Those within 0.3 eV can differ, since a flatter band nearby can outweigh that state.", "The rest of the states lies in shells that aren't named, such as most elements' outer s, or in no orbital, as between the atoms. Most metals' empty p shells aren't projected on, so their neighbours' counts and shares take in part of that weight.", "The empty d shell of Cs isn't projected on, so the other atoms' shares take in part of that weight.", "These states are calculated without spin–orbit coupling, which would split Bi 6p, Br 4p and Cs 5p.", "The remaining notes are on the crystal's structure and ground state.", "Without spin–orbit coupling, the gap in r²SCAN of a compound of Pb, Bi or Po can be far wider than the real one, as it is in PbTe and Bi₂Te₃.", "With spin–orbit coupling a gap in r²SCAN is usually too narrow, so it needn't be nearer the real one than the gap without."], "values": {"filled_shells": {"Cs 5p": {"electrons_per_atom": 6.0, "centre_eV": -6.17, "lower_mark_eV": -6.5, "upper_mark_eV": -5.3}, "Bi 6s": {"electrons_per_atom": 1.8, "centre_eV": -8.07, "lower_mark_eV": -9.8, "upper_mark_eV": -1.1}, "Bi 6p": {"electrons_per_atom": 1.2, "centre_eV": -3.63, "lower_mark_eV": -5.1, "upper_mark_eV": -1.3}, "Br 4p": {"electrons_per_atom": 5.6, "centre_eV": -0.59, "lower_mark_eV": -2.0, "upper_mark_eV": -0.2}, "F 2p": {"electrons_per_atom": 5.7, "centre_eV": -3.09, "lower_mark_eV": -4.9, "upper_mark_eV": -2.2}}, "shares_within_0.3_eV_of_the_valence_band_top_percent": {"Br 4p": 78, "F 2p": 11, "Bi 6s": 9, "Bi 6p": 1, "the rest": 1}, "shares_within_0.3_eV_of_the_conduction_band_bottom_percent": {"Bi 6p": 70, "F 2p": 11, "Br 4p": 3, "the rest": 16}, "shares_of_the_highest_filled_state_percent": {"Br 4p": 78, "F 2p": 11, "Bi 6s": 9, "Bi 6p": 1, "the rest": 1}, "shares_of_the_lowest_empty_state_percent": {"Bi 6p": 68, "F 2p": 12, "Br 4p": 1, "the rest": 20}}, "structure": {"cell": {"a": 19.246, "b": 4.337, "c": 7.137, "beta": 99.66}, "sites": [["Cs", "4i", 0.0529, 0, 0.2589], ["Bi", "4i", 0.347, 0, 0.1874], ["Br", "4i", 0.2839, 0, 0.7681], ["F", "4i", 0.1183, 0, 0.8099], ["F", "4i", 0.4179, 0, 0.4486], ["F", "4i", 0.4374, 0, 0.0619]], "relaxed_in": "r²SCAN", "starting_structure": "a calculated one from the Alexandria database"}, "ground_state": {"method": "r²SCAN", "program": "our DFT code", "energy_above_hull_meV_per_atom": 30, "magnetic_order": "none"}, "notes_on_the_results": {"notes": ["The highest energy at which Cs 5p holds most of the states is −5.79 eV, and the next band begins 0.25 eV above that.", "The remaining notes are on the crystal's structure and ground state.", "The crystal's relaxation began in space group P-1 with 12 atoms in the primitive cell, and ended within 0.03 Å of the higher symmetry of space group C2/m."]}, "run_times": {"this_property": ["Our DFT code, r²SCAN single point with density of states (12 atoms, 72 k-points, 624-point k-mesh for the density of states): 42 s on 16 vCPUs (Intel Xeon)."]}}